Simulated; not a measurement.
{"formula": "CaAl2C2", "space_group": "P-3m1", "property": "Seebeck coefficient against doping and temperature", "of": {"carriers": "electrons"}, "method": {"name": "Boltzmann equation at a constant relaxation time, on HSE06's bands with spin–orbit coupling, as our own script fitted them to its levels and r²SCAN's", "program": "The DFT code and BoltzTraP2 26.3.1", "known_error": "In our only tests with gaps over 1 eV in r²SCAN, on three oxides and TiCoSb, whose gaps reach 2.2 eV, it fell short of all 14 measured coefficients, typically by a third."}, "notes": ["BoltzTraP2 interpolated the bands from 459 k-points that symmetry leaves distinct, and misses further points near the edges by about 2 meV.", "Each mass is that of one parabolic band with as many electrons and the same conductivity or Seebeck coefficient.", "The values without an axis are for grains of all orientations side by side.", "While one sign of carrier conducts, the coefficient depends on how the relaxation time changes with energy, and not on its length. The second set of values has scattering in proportion to the density of states, which in doped crystals missed measurements by more, nearly always falling short, and sometimes had the wrong sign.", "The highest power factor is sought among the dopings of 10¹⁷ to 10²¹ per cm³ that give the coefficient the carriers' own sign, and leave the Fermi level within 0.5 eV of the gap.", "Doping only moves the Fermi level in the static crystal's bands, which is crude at 10²¹ per cm³. Phonon drag and polarons are left out, and whether the crystal can be so doped or so heated isn't calculated.", "The remaining notes are on the crystal's structure and ground state.", "The gap in r²SCAN is typically 20 to 30% too narrow, by our tests."], "caution": "Some of these results are doubtful; see the notes after them.", "structure": {"cell": {"a": 3.461, "c": 6.248}, "sites": [["Ca", "1a", 0, 0, 0], ["Al", "2d", "1/3", "2/3", 0.3651], ["C", "2d", "1/3", "2/3", 0.7108]], "relaxed_in": "r²SCAN", "starting_structure": "a calculated one from the Open Quantum Materials Database"}, "values": {"net_doping_per_cm3": [1e+18, 1e+19, 1e+20, 1e+21], "seebeck_coefficient_microvolt_per_K": {"300 K": [-521, -324, -143, -34], "600 K": [-607, -410, -218, -67], "900 K": [-657, -459, -264, -96]}, "seebeck_coefficient_with_scattering_by_density_of_states_microvolt_per_K": {"300 K": [-475, -280, -110, -22], "600 K": [-565, -368, -180, -44], "900 K": [-615, -417, -225, -66]}, "seebeck_coefficient_by_axis_microvolt_per_K": {"a": {"300 K": [-520, -324, -142, -33], "600 K": [-606, -408, -216, -66], "900 K": [-656, -458, -263, -94]}, "c": {"300 K": [-530, -333, -152, -42], "600 K": [-622, -425, -233, -79], "900 K": [-675, -477, -282, -107]}}, "conductivity_over_relaxation_time_1e18_per_ohm_m_s": {"300 K": [0.074, 0.74, 7.3, 67], "600 K": [0.072, 0.72, 7.1, 67], "900 K": [0.07, 0.7, 7.0, 66]}, "conductivity_over_relaxation_time_by_axis_1e18_per_ohm_m_s": {"a": {"300 K": [0.1, 1.0, 10, 91], "600 K": [0.099, 0.99, 9.8, 90], "900 K": [0.096, 0.96, 9.5, 88]}, "c": {"300 K": [0.017, 0.17, 1.7, 21], "600 K": [0.018, 0.18, 1.8, 21], "900 K": [0.019, 0.19, 1.9, 21]}}, "undoped_seebeck_coefficient_microvolt_per_K": {"900 K": -382}, "undoped_seebeck_coefficient_with_scattering_by_density_of_states_microvolt_per_K": {"900 K": -707}, "undoped_seebeck_coefficient_by_axis_microvolt_per_K": {"a": {"900 K": -537}, "c": {"900 K": 357}}, "undoped_conductivity_over_relaxation_time_1e18_per_ohm_m_s": {"900 K": 0.00097}, "undoped_conductivity_over_relaxation_time_by_axis_1e18_per_ohm_m_s": {"a": {"900 K": 0.0012}, "c": {"900 K": 0.00051}}, "undoped_carriers_of_each_sign_per_cm3": {"900 K": 9600000000000000.0}, "fermi_level_above_the_conduction_band_bottom_eV": {"300 K": [-0.09, -0.03, 0.05, 0.29], "600 K": [-0.24, -0.12, 0.02, 0.28], "900 K": [-0.41, -0.22, -0.03, 0.27]}, "conductivity_mass_in_electron_masses": {"300 K": [0.38, 0.38, 0.39, 0.42], "600 K": [0.39, 0.39, 0.39, 0.42], "900 K": [0.4, 0.4, 0.4, 0.43]}, "seebeck_mass_in_electron_masses": {"300 K": [1.2, 1.2, 1.2, 1.1], "600 K": [1.2, 1.2, 1.2, 1.1], "900 K": [1.2, 1.2, 1.2, 1.1]}, "highest_power_factor_over_relaxation_time_1e10_W_per_m_K2_s": {"300 K": 15, "600 K": 39, "900 K": 67}, "doping_at_that_power_factor_per_cm3": {"300 K": 1e+20, "600 K": 3e+20, "900 K": 5e+20}, "seebeck_coefficient_at_that_power_factor_microvolt_per_K": {"300 K": -138, "600 K": -143, "900 K": -145}, "gap_of_these_bands_eV": 1.59}, "ground_state": {"method": "r²SCAN", "program": "dft", "energy_above_hull_meV_per_atom": 0, "magnetic_order": "none"}, "notes_on_the_results": {"notes": ["The bands are r²SCAN's, corrected by a fit to HSE06's own levels at 72 k-points. Near the edges the fit misses a point that is left out of it by about 1 meV, on average.", "The bands have a gap of 1.59 eV, against a gap of 1.12 eV in r²SCAN with spin–orbit coupling.", "Within 0.3 eV of their bottom, the conduction bands have minima at M (3 valleys). Valleys with a barrier of under 15 meV between them count as one.", "The undoped values hang on the gap, and the coefficient above all on the assumption that electrons and holes have the same relaxation time. At 900 K they hold only for a perfect crystal, since a real one's defects can outnumber so few carriers. At 900 K the coefficient can be tens of μV/K off, since the sums count no state over 18 kT from the Fermi level. At 300 and 600 K the gap is too wide for the sums to give them."]}, "run_times": {"this_property": ["r²SCAN+SOC single point with band energies, 3 runs (5 atoms, 196 k-points): from 6 s (bands at 22 k-points) to 14 s (bands at 84 k-points) on 4 vCPUs, summing to 28 s.", "r²SCAN+SOC single point with band energies, 2 runs (5 atoms, 196 k-points): 5 s (bands at 195 k-points) and 7 s (bands at 198 k-points) on 16 vCPUs (AMD EPYC).", "Gaussian-process model of a hybrid's correction to the bands, 3 runs: 1 s each on 4 vCPUs (AMD EPYC), summing to 3 s.", "HSE06+SOC single point with band energies, 2 runs (5 atoms, 144 k-points, light settings): 23 s (bands at 20 k-points) and 27 s (bands at 28 k-points) on 16 vCPUs (AMD EPYC).", "BoltzTraP2, band interpolation and Boltzmann transport (5 atoms, 6 bands, 459 irreducible k-points): 9 s on 4 vCPUs (AMD EPYC).", "BoltzTraP2, band interpolation and search for valleys (5 atoms, 6 bands, 459 irreducible k-points): 8 s on 4 vCPUs (AMD EPYC).", "Together these used 20 vCPU-minutes."]}}